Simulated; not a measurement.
{"formula": "SrIr2In2", "space_group": "P2_1/m", "property": "Bader charges", "method": {"name": "r²SCAN, with Bader's analysis of the density", "program": "our DFT code", "known_error": "In our tests on over 100 crystals, our DFT code's and VASP's mean charges of an element differed by 0.01 e in the median, and by about 0.3 e at most, in perchlorates, where our DFT code's match a calculation with all the electrons."}, "notes": ["Sites are numbered by element in the order of the structure's list, and are given only where an element's atoms differ by 0.05 e or more.", "A Bader charge is not an oxidation state: in a salt it's usually smaller, and in an alloy it also counts how the atoms share the space.", "Our own script averages the atoms' charges, and gives any maximum of the density on a bond between two like atoms of a non-metal or metalloid to those atoms.", "Electrons between the atoms, as in an electride, count as an atom's unless the density has a maximum there.", "The values leave out spin–orbit coupling."], "caution": "The crystal's structure or ground state is in some doubt; see the notes after the results.", "structure": {"cell": {"a": 4.678, "b": 4.403, "c": 11.112, "beta": 95.66}, "sites": [["Sr", "2e", 0.1975, 0.25, 0.251], ["Ir", "2e", 0.2814, 0.25, 0.6337], ["Ir", "2e", 0.8656, 0.25, 0.9981], ["In", "2e", 0.3426, 0.25, 0.8767], ["In", "2e", 0.7513, 0.25, 0.5045]], "relaxed_in": "r²SCAN", "starting_structure": "a calculated one from the Alexandria database"}, "values": {"mean_charges_e": {"Sr": 1.43, "Ir": -1.18, "In": 0.47}, "charges_of_unlike_sites_e": {"Ir1": -1.46, "Ir2": -0.91}, "mean_basin_volumes_Å3": {"Sr": 18.9, "Ir": 27.2, "In": 20.3}}, "ground_state": {"method": "r²SCAN", "program": "our DFT code", "energy_above_hull_meV_per_atom": 56, "magnetic_order": "none"}, "notes_on_the_results": {"notes": ["The remaining notes are on the crystal's structure and ground state.", "The crystal lies 56 meV per atom above another structure of this formula, one from OQMD in space group I4/mmm."]}, "run_times": {"this_property": ["Our DFT code, r²SCAN single point with Bader charges (10 atoms, 384 k-points): 9 s on 16 vCPUs (AMD EPYC)."]}}